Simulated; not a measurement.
{"material": "amorphous Sn₀.₇Al₀.₃O₁.₈₅ on InGaAs₂", "family": "amorphous insulators on silicon, germanium and other cubic channels", "design": {"channel": "InGaAs2", "host": "Sn", "guest": "Al", "share": 0.3, "nitrogen": 0}, "what": "one periodic stack of amorphous Sn₀.₇Al₀.₃O₁.₈₅ and InGaAs₂(001), with two interfaces", "formula": "Al16Ga24In24Sn38As40O112", "method": "A stack is periodic, with two abrupt interfaces on InGaAs₂(001), and has no native oxide, interlayer, hydrogen or fixed charge. Both of the channel's faces end in Ga and In. The insulator has just enough extra anions to take the electrons of the faces' cut bonds. The channel is an unstrained, ordered cell of eight atoms, and not a random alloy. The insulator was melted and quenched between the faces by the learned potential PET-MAD, with every mass set to 25 u, under restraints that keep the channel whole, its back bonds free of anions, the anions apart and the film unpolarised. Then r²SCAN relaxed it for up to about eight steps at one k-point, with the channel's inner planes held, and lined up the two sides by the potentials at their atoms. The insulator's edges are medians over 6 cells of the glass alone, which PET-MAD quenched and r²SCAN relaxed. They are from PBE0 with 1/ε∞ of exact exchange, in one snapshot of PET-MAD's zero-point and 300 K vibrations. The channel's edges are HSE06's at r²SCAN's lattice, with the valence edge raised as spin–orbit coupling raises r²SCAN's. The code is our DFT code, but for the channel's lattice and spin–orbit shift and the glass's ε∞, which are VASP's.", "check_against_measurements": {"summary": "This method failed its check, against internal photoemission from one group on 12 channels and photoemission from seven groups on silicon. Between channels, a change in the insulator's conduction edge over the channel's valence edge was 0.68 eV off (root mean square), where 0.5 was allowed and predicting no change gives 0.70. A change of insulator was 0.69 eV off for electrons, against 0.64, and 0.87 for holes, against 0.92. Without silica, both were about twice as far off as predicting no change. Against internal photoemission, the conduction edges of insulators other than silica lay 0.5 eV too low on silicon, on average, and 0.5 eV too high on germanium. Barriers for holes were 0.7 eV too high on average, and Al₂O₃'s and HfO₂'s on silicon 0.9 to 2.3 eV too high. Nine of the alloy channels weren't compared, SiGe among them. The channel's gap, which the barrier for electrons subtracts, is unchecked, as are the density, the permittivity and the bonds.", "properties": {}}, "caveats": ["The potential feels no long-range field, and it sets where the ions near the interface end up, and so the interface's dipole. Melting eight pairs again in r²SCAN moved their mean barriers by up to 0.7 eV, and the standard errors leave that out.", "A stack has a gap if r²SCAN gives it over 0.3 eV at its one k-point. The others are averaged in, and the mean is unsound if they are the majority.", "By our own rule, a cell is partly crystallised if its cations' strongest Bragg peak is over half a perfect crystal's. Glassy ones have 0.15 to 0.4 of it, and some lie between.", "The hybrid's gaps of these glasses can miss those of real films by about 2 eV either way. Silica's is 9.9 eV against a measured 8.9 (Afanas'ev and Stesmans, 2000)."], "this_stack": {"electron_barrier_ev": -0.054, "hole_barrier_ev": 3.276, "r2scan_gap_at_one_k_point_ev": 0.331}, "mean_of_all_stacks": {"electron_barrier_ev": null, "hole_barrier_ev": null, "percent_with_a_gap": 40.0}, "partly_crystallised": false, "strongest_bragg_peak_of_the_cations": 0.177, "mean_atom_of_the_channel_faces": {"bonds_to_insulator_anions": 2.5, "bonds_to_insulator_cations": 0.188, "bonds_along_the_face": 0.0, "share_with_under_four_bonds": 0.0}, "largest_force_left_ev_angstrom": 0.131, "quench_ps": 14.1, "structure_from_learned_potential": {"lattice_angstrom": [[11.782, 0.0, 0.0], [0.0, 11.782, 0.0], [0.0, 0.0, 32.672]], "sites_fractional": [["Ga", 0.0284, 0.0296, 0.4489], ["In", 0.2432, 0.2697, 0.4638], ["Ga", 0.0244, 0.5426, 0.4398], ["In", 0.2616, 0.7693, 0.465], ["Ga", 0.5135, 0.0064, 0.4592], ["In", 0.7174, 0.2464, 0.447], ["Ga", 0.5232, 0.5403, 0.4444], ["In", 0.7513, 0.7765, 0.4579], ["As", 0.1202, 0.3798, 0.4066], ["As", 0.3945, 0.1469, 0.4129], ["As", 0.1295, 0.8828, 0.4078], ["As", 0.3824, 0.6482, 0.4078], ["As", 0.6137, 0.3898, 0.4024], ["As", 0.8926, 0.1432, 0.4049], ["As", 0.614, 0.8827, 0.4065], ["As", 0.8855, 0.6556, 0.4049], ["Ga", 0.0054, 0.2555, 0.3596], ["In", 0.2638, 0.0133, 0.3651], ["Ga", 0.0124, 0.7661, 0.3607], ["In", 0.2584, 0.5074, 0.3626], ["Ga", 0.4992, 0.2524, 0.3607], ["In", 0.7574, 0.0068, 0.3631], ["Ga", 0.5056, 0.7549, 0.3609], ["In", 0.7615, 0.5126, 0.3611], ["As", 0.1151, 0.125, 0.3155], ["As", 0.385, 0.375, 0.3155], ["As", 0.1151, 0.625, 0.3155], ["As", 0.385, 0.875, 0.3155], ["As", 0.6151, 0.125, 0.3155], ["As", 0.885, 0.375, 0.3155], ["As", 0.6151, 0.625, 0.3155], ["As", 0.885, 0.875, 0.3155], ["Ga", 0.0, 0.0, 0.2705], ["In", 0.25, 0.25, 0.2705], ["Ga", 0.0, 0.5, 0.2705], ["In", 0.25, 0.75, 0.2705], ["Ga", 0.5, 0.0, 0.2705], ["In", 0.75, 0.25, 0.2705], ["Ga", 0.5, 0.5, 0.2705], ["In", 0.75, 0.75, 0.2705], ["As", 0.1151, 0.375, 0.2254], ["As", 0.385, 0.125, 0.2254], ["As", 0.1151, 0.875, 0.2254], ["As", 0.385, 0.625, 0.2254], ["As", 0.6151, 0.375, 0.2254], ["As", 0.885, 0.125, 0.2254], ["As", 0.6151, 0.875, 0.2254], ["As", 0.885, 0.625, 0.2254], ["Ga", 0.0, 0.25, 0.1803], ["In", 0.25, 0.0, 0.1803], ["Ga", 0.0, 0.75, 0.1803], ["In", 0.25, 0.5, 0.1803], ["Ga", 0.5, 0.25, 0.1803], ["In", 0.75, 0.0, 0.1803], ["Ga", 0.5, 0.75, 0.1803], ["In", 0.75, 0.5, 0.1803], ["As", 0.1151, 0.125, 0.1352], ["As", 0.385, 0.375, 0.1352], ["As", 0.1151, 0.625, 0.1352], ["As", 0.385, 0.875, 0.1352], ["As", 0.6151, 0.125, 0.1352], ["As", 0.885, 0.375, 0.1352], ["As", 0.6151, 0.625, 0.1352], ["As", 0.885, 0.875, 0.1352], ["Ga", 0.9965, 0.9983, 0.0867], ["In", 0.2583, 0.2414, 0.0882], ["Ga", 0.004, 0.4912, 0.0902], ["In", 0.246, 0.7521, 0.0907], ["Ga", 0.5001, 0.0029, 0.0931], ["In", 0.7553, 0.2478, 0.0869], ["Ga", 0.5006, 0.4972, 0.0927], ["In", 0.7617, 0.7389, 0.0892], ["As", 0.1245, 0.3697, 0.0435], ["As", 0.3926, 0.1122, 0.0434], ["As", 0.1038, 0.8591, 0.0418], ["As", 0.3879, 0.6238, 0.0512], ["As", 0.6072, 0.3746, 0.0466], ["As", 0.8955, 0.1272, 0.0365], ["As", 0.6318, 0.8925, 0.0523], ["As", 0.8787, 0.5942, 0.045], ["Ga", 0.057, 0.2232, 0.9928], ["In", 0.2684, 0.9614, 0.0038], ["Ga", 0.9843, 0.7191, 0.9984], ["In", 0.2365, 0.5227, 0.0023], ["Ga", 0.496, 0.2577, 0.9956], ["In", 0.7172, 0.0349, 0.9972], ["Ga", 0.5079, 0.7682, 0.0169], ["In", 0.7468, 0.4665, 0.9927], ["O", 0.4567, 0.1194, 0.5942], ["O", 0.0693, 0.0656, 0.7906], ["O", 0.9705, 0.0389, 0.6837], ["O", 0.1434, 0.5384, 0.6455], ["Sn", 0.1027, 0.6215, 0.9128], ["Sn", 0.1075, 0.8981, 0.5715], ["O", 0.1693, 0.8791, 0.514], ["Sn", 0.4312, 0.4129, 0.9149], ["Al", 0.443, 0.6441, 0.6917], ["O", 0.1501, 0.1083, 0.4761], ["O", 0.7169, 0.7306, 0.6127], ["O", 0.1692, 0.1674, 0.8853], ["O", 0.9389, 0.6369, 0.8835], ["O", 0.1779, 0.8208, 0.7926], ["Sn", 0.5405, 0.6885, 0.8482], ["Al", 0.7542, 0.0036, 0.9013], ["Sn", 0.7484, 0.2861, 0.5449], ["O", 0.3866, 0.8089, 0.9843], ["O", 0.4858, 0.8059, 0.8934], ["O", 0.8064, 0.6818, 0.5122], ["Sn", 0.1907, 0.9801, 0.8192], ["Sn", 0.695, 0.4615, 0.6914], ["Sn", 0.4222, 0.2265, 0.8366], ["Sn", 0.2713, 0.0193, 0.5086], ["Al", 0.1546, 0.1939, 0.7794], ["Sn", 0.485, 0.203, 0.5415], ["Sn", 0.1882, 0.5732, 0.7015], ["Sn", 0.5627, 0.6726, 0.6069], ["Sn", 0.5353, 0.9103, 0.6718], ["O", 0.94, 0.8506, 0.8128], ["Sn", 0.2813, 0.1449, 0.9287], ["Al", 0.8901, 0.2775, 0.9182], ["O", 0.4936, 0.7525, 0.6541], ["O", 0.2659, 0.7062, 0.922], ["O", 0.9462, 0.8758, 0.7366], ["Al", 0.0544, 0.4799, 0.7806], ["O", 0.8599, 0.8879, 0.6537], ["Al", 0.6265, 0.3953, 0.805], ["O", 0.7062, 0.7227, 0.7935], ["O", 0.4219, 0.3549, 0.5689], ["O", 0.6805, 0.8187, 0.6992], ["O", 0.7115, 0.8905, 0.5103], ["O", 0.9749, 0.7223, 0.6631], ["O", 0.251, 0.4224, 0.506], ["O", 0.1288, 0.2076, 0.7268], ["O", 0.4745, 0.3555, 0.7965], ["Sn", 0.7861, 0.0436, 0.5026], ["O", 0.5166, 0.5004, 0.5021], ["Sn", 0.7779, 0.5809, 0.7752], ["Sn", 0.7914, 0.5428, 0.8844], ["O", 0.5623, 0.5401, 0.8165], ["Al", 0.8977, 0.0188, 0.6351], ["Sn", 0.0245, 0.755, 0.7702], ["O", 0.7779, 0.458, 0.5352], ["O", 0.1655, 0.5699, 0.7952], ["Sn", 0.212, 0.8572, 0.9029], ["O", 0.0053, 0.2506, 0.6608], ["O", 0.2801, 0.9734, 0.9393], ["O", 0.9485, 0.6054, 0.7851], ["Sn", 0.4295, 0.6892, 0.9384], ["O", 0.6675, 0.0784, 0.4591], ["O", 0.5144, 0.0117, 0.5196], ["O", 0.139, 0.6367, 0.4613], ["Sn", 0.8679, 0.2598, 0.8131], ["Al", 0.9952, 0.8762, 0.6834], ["O", 0.5318, 0.8389, 0.8164], ["O", 0.6879, 0.9359, 0.9451], ["O", 0.8558, 0.7928, 0.9811], ["Sn", 0.9718, 0.8143, 0.8714], ["O", 0.3765, 0.2724, 0.9541], ["O", 0.9276, 0.3872, 0.7763], ["O", 0.4876, 0.9047, 0.7301], ["Al", 0.1695, 0.5546, 0.5063], ["O", 0.7812, 0.5359, 0.6466], ["O", 0.0579, 0.7925, 0.9269], ["O", 0.0178, 0.013, 0.6027], ["O", 0.0832, 0.4497, 0.7279], ["O", 0.1391, 0.4659, 0.8986], ["O", 0.614, 0.2633, 0.5865], ["O", 0.3643, 0.924, 0.4704], ["O", 0.3212, 0.3394, 0.8708], ["Sn", 0.6624, 0.5853, 0.5212], ["Sn", 0.379, 0.5032, 0.5381], ["O", 0.9312, 0.9734, 0.4882], ["Sn", 0.5263, 0.4106, 0.6157], ["O", 0.6728, 0.4469, 0.7545], ["O", 0.7168, 0.9803, 0.7765], ["O", 0.6017, 0.1586, 0.9704], ["Sn", 0.1355, 0.3233, 0.8681], ["O", 0.5682, 0.7327, 0.5473], ["Al", 0.2571, 0.8336, 0.6591], ["O", 0.4285, 0.5604, 0.5945], ["O", 0.1807, 0.7902, 0.6136], ["O", 0.7971, 0.312, 0.9664], ["O", 0.3392, 0.1792, 0.5115], ["O", 0.7809, 0.3741, 0.895], ["O", 0.1393, 0.7183, 0.8603], ["O", 0.7929, 0.1486, 0.9131], ["Sn", 0.6627, 0.2697, 0.9263], ["O", 0.6951, 0.2547, 0.812], ["O", 0.4085, 0.1058, 0.8851], ["O", 0.8301, 0.3424, 0.5986], ["O", 0.2539, 0.1465, 0.6443], ["O", 0.304, 0.6374, 0.5127], ["O", 0.3663, 0.9345, 0.6465], ["O", 0.019, 0.2764, 0.9433], ["O", 0.185, 0.135, 0.9818], ["Al", 0.3348, 0.0543, 0.6147], ["O", 0.8018, 0.1323, 0.6337], ["O", 0.8346, 0.877, 0.8961], ["O", 0.6404, 0.5213, 0.5844], ["O", 0.9605, 0.2895, 0.865], ["O", 0.3717, 0.6523, 0.819], ["Al", 0.2271, 0.6886, 0.8169], ["O", 0.7792, 0.6087, 0.7155], ["O", 0.7795, 0.583, 0.9449], ["O", 0.6027, 0.933, 0.5962], ["O", 0.6067, 0.2707, 0.5064], ["O", 0.0896, 0.6092, 0.9749], ["O", 0.5434, 0.3064, 0.8801], ["Sn", 0.6364, 0.0972, 0.6109], ["Sn", 0.9785, 0.3066, 0.7198], ["Sn", 0.1178, 0.1092, 0.6724], ["O", 0.3444, 0.5202, 0.7229], ["O", 0.0088, 0.5058, 0.4956], ["O", 0.5087, 0.6607, 0.7411], ["Al", 0.6743, 0.0884, 0.8153], ["O", 0.7398, 0.107, 0.5576], ["O", 0.6469, 0.0162, 0.865], ["Sn", 0.0639, 0.655, 0.6134], ["Al", 0.5944, 0.8912, 0.5444], ["O", 0.8284, 0.341, 0.6911], ["Sn", 0.4311, 0.5393, 0.776], ["O", 0.6454, 0.6283, 0.4619], ["O", 0.8336, 0.2195, 0.4972], ["Sn", 0.4824, 0.9611, 0.8577], ["O", 0.2757, 0.1356, 0.8053], ["O", 0.4834, 0.5749, 0.895], ["O", 0.5393, 0.5455, 0.6639], ["O", 0.1274, 0.327, 0.8054], ["O", 0.6922, 0.6861, 0.8823], ["O", 0.0944, 0.9447, 0.8697], ["Sn", 0.8934, 0.0049, 0.7763], ["O", 0.3603, 0.5249, 0.9566], ["O", 0.1456, 0.92, 0.6803], ["O", 0.9207, 0.5717, 0.5889], ["O", 0.8346, 0.0913, 0.828], ["O", 0.7646, 0.481, 0.8267], ["Sn", 0.7974, 0.7232, 0.6647], ["O", 0.5847, 0.7055, 0.97], ["O", 0.9018, 0.1765, 0.7578], ["O", 0.3023, 0.7028, 0.6822], ["O", 0.1173, 0.5982, 0.5553], ["Sn", 0.7349, 0.7625, 0.9404], ["Al", 0.7974, 0.4917, 0.5955], ["Sn", 0.9539, 0.6302, 0.5333], ["O", 0.2517, 0.0074, 0.5714], ["O", 0.3139, 0.9086, 0.8533], ["Sn", 0.615, 0.8296, 0.7581], ["O", 0.1117, 0.7054, 0.7242], ["O", 0.6102, 0.3381, 0.6615], ["O", 0.5648, 0.3876, 0.956], ["Al", 0.8601, 0.2678, 0.6439], ["O", 0.5165, 0.0957, 0.8138], ["O", 0.5882, 0.0661, 0.6671], ["O", 0.9897, 0.7739, 0.569]]}, "structure_after_r2scan": {"lattice_angstrom": [[11.782, 0.0, 0.0], [0.0, 11.782, 0.0], [0.0, 0.0, 32.672]], "sites_fractional": [["Ga", 0.0114, 0.0153, 0.4463], ["In", 0.2315, 0.2535, 0.4621], ["Ga", 0.018, 0.5327, 0.4377], ["In", 0.255, 0.7552, 0.4632], ["Ga", 0.5012, 0.993, 0.4588], ["In", 0.713, 0.2318, 0.4465], ["Ga", 0.52, 0.534, 0.4442], ["In", 0.7526, 0.7692, 0.4595], ["As", 0.1141, 0.3706, 0.4057], ["As", 0.3878, 0.139, 0.4129], ["As", 0.1225, 0.8736, 0.4077], ["As", 0.3799, 0.6407, 0.407], ["As", 0.6109, 0.3823, 0.4038], ["As", 0.8857, 0.1378, 0.4037], ["As", 0.6103, 0.8722, 0.4077], ["As", 0.8801, 0.65, 0.405], ["Ga", 0.0004, 0.251, 0.3587], ["In", 0.2567, 0.0066, 0.3649], ["Ga", 0.0072, 0.7599, 0.3602], ["In", 0.2532, 0.5011, 0.3628], ["Ga", 0.4955, 0.2485, 0.3611], ["In", 0.7498, 0.9996, 0.3631], ["Ga", 0.5024, 0.7508, 0.3607], ["In", 0.756, 0.5066, 0.3615], ["As", 0.1151, 0.125, 0.3155], ["As", 0.385, 0.375, 0.3155], ["As", 0.1151, 0.625, 0.3155], ["As", 0.385, 0.875, 0.3155], ["As", 0.6151, 0.125, 0.3155], ["As", 0.885, 0.375, 0.3155], ["As", 0.6151, 0.625, 0.3155], ["As", 0.885, 0.875, 0.3155], ["Ga", 0.0, 0.0, 0.2705], ["In", 0.25, 0.25, 0.2705], ["Ga", 0.0, 0.5, 0.2705], ["In", 0.25, 0.75, 0.2705], ["Ga", 0.5, 0.0, 0.2705], ["In", 0.75, 0.25, 0.2705], ["Ga", 0.5, 0.5, 0.2705], ["In", 0.75, 0.75, 0.2705], ["As", 0.1151, 0.375, 0.2254], ["As", 0.385, 0.125, 0.2254], ["As", 0.1151, 0.875, 0.2254], ["As", 0.385, 0.625, 0.2254], ["As", 0.6151, 0.375, 0.2254], ["As", 0.885, 0.125, 0.2254], ["As", 0.6151, 0.875, 0.2254], ["As", 0.885, 0.625, 0.2254], ["Ga", 0.0, 0.25, 0.1803], ["In", 0.25, 0.0, 0.1803], ["Ga", 0.0, 0.75, 0.1803], ["In", 0.25, 0.5, 0.1803], ["Ga", 0.5, 0.25, 0.1803], ["In", 0.75, 0.0, 0.1803], ["Ga", 0.5, 0.75, 0.1803], ["In", 0.75, 0.5, 0.1803], ["As", 0.1151, 0.125, 0.1352], ["As", 0.385, 0.375, 0.1352], ["As", 0.1151, 0.625, 0.1352], ["As", 0.385, 0.875, 0.1352], ["As", 0.6151, 0.125, 0.1352], ["As", 0.885, 0.375, 0.1352], ["As", 0.6151, 0.625, 0.1352], ["As", 0.885, 0.875, 0.1352], ["Ga", 0.9952, 0.9997, 0.0858], ["In", 0.2531, 0.2463, 0.0886], ["Ga", 0.0004, 0.4941, 0.0897], ["In", 0.2448, 0.7531, 0.0906], ["Ga", 0.5015, 0.0006, 0.0931], ["In", 0.7547, 0.2484, 0.0862], ["Ga", 0.501, 0.4958, 0.0922], ["In", 0.76, 0.74, 0.0894], ["As", 0.1206, 0.3732, 0.0415], ["As", 0.3828, 0.106, 0.0443], ["As", 0.0984, 0.8557, 0.0405], ["As", 0.3878, 0.6242, 0.0503], ["As", 0.6009, 0.3696, 0.0442], ["As", 0.8951, 0.1299, 0.0339], ["As", 0.63, 0.8915, 0.0503], ["As", 0.8709, 0.5921, 0.0434], ["Ga", 0.0545, 0.2338, 0.9886], ["In", 0.2594, 0.96, 0.0021], ["Ga", 0.9772, 0.717, 0.9975], ["In", 0.2329, 0.5292, 0.0023], ["Ga", 0.4864, 0.2384, 0.9991], ["In", 0.7159, 0.0352, 0.9961], ["Ga", 0.5025, 0.7698, 0.0152], ["In", 0.735, 0.4677, 0.9899], ["O", 0.4442, 0.1082, 0.594], ["O", 0.0638, 0.071, 0.7885], ["O", 0.9562, 0.05, 0.6885], ["O", 0.1536, 0.5352, 0.6492], ["Sn", 0.0982, 0.6271, 0.9097], ["Sn", 0.0955, 0.8824, 0.5739], ["O", 0.148, 0.8665, 0.515], ["Sn", 0.4318, 0.4162, 0.9147], ["Al", 0.4324, 0.6452, 0.6934], ["O", 0.131, 0.0946, 0.4751], ["O", 0.7056, 0.7195, 0.6122], ["O", 0.1694, 0.1661, 0.8838], ["O", 0.9297, 0.6463, 0.8837], ["O", 0.1747, 0.8265, 0.7886], ["Sn", 0.533, 0.6911, 0.8479], ["Al", 0.7458, 0.0071, 0.8998], ["Sn", 0.7367, 0.27, 0.5445], ["O", 0.3782, 0.8076, 0.9823], ["O", 0.4784, 0.8107, 0.8917], ["O", 0.8008, 0.6658, 0.5135], ["Sn", 0.1849, 0.9855, 0.8167], ["Sn", 0.6805, 0.4548, 0.6905], ["Sn", 0.4162, 0.2288, 0.8369], ["Sn", 0.2484, 0.0047, 0.508], ["Al", 0.1472, 0.2029, 0.7794], ["Sn", 0.4735, 0.177, 0.5388], ["Sn", 0.177, 0.5785, 0.7067], ["Sn", 0.5533, 0.6513, 0.6103], ["Sn", 0.5236, 0.8998, 0.6677], ["O", 0.9332, 0.8543, 0.8134], ["Sn", 0.2823, 0.1487, 0.9278], ["Al", 0.8842, 0.2807, 0.916], ["O", 0.4655, 0.7453, 0.6498], ["O", 0.2631, 0.7092, 0.9145], ["O", 0.9426, 0.8734, 0.7379], ["Al", 0.0469, 0.478, 0.7814], ["O", 0.8661, 0.8684, 0.6614], ["Al", 0.6201, 0.3967, 0.8055], ["O", 0.7082, 0.7266, 0.7883], ["O", 0.4124, 0.3335, 0.5648], ["O", 0.664, 0.8039, 0.6948], ["O", 0.6981, 0.8738, 0.5126], ["O", 0.9635, 0.6925, 0.6569], ["O", 0.2446, 0.4063, 0.5029], ["O", 0.1206, 0.214, 0.7267], ["O", 0.4662, 0.3601, 0.797], ["Sn", 0.7707, 0.0266, 0.5027], ["O", 0.5105, 0.4889, 0.5016], ["Sn", 0.7715, 0.5789, 0.7737], ["Sn", 0.786, 0.5472, 0.8833], ["O", 0.5586, 0.5448, 0.8156], ["Al", 0.8927, 0.0018, 0.6421], ["Sn", 0.0176, 0.7533, 0.7739], ["O", 0.766, 0.4422, 0.5347], ["O", 0.1567, 0.5899, 0.7827], ["Sn", 0.2095, 0.8643, 0.9006], ["O", 0.9972, 0.252, 0.6598], ["O", 0.2787, 0.9766, 0.9376], ["O", 0.9413, 0.6026, 0.7868], ["Sn", 0.4217, 0.6917, 0.9369], ["O", 0.655, 0.0667, 0.4595], ["O", 0.5071, 0.9976, 0.5204], ["O", 0.1356, 0.622, 0.4595], ["Sn", 0.8586, 0.258, 0.8118], ["Al", 0.0018, 0.8298, 0.687], ["O", 0.5261, 0.8373, 0.814], ["O", 0.6798, 0.939, 0.9434], ["O", 0.8554, 0.7958, 0.9769], ["Sn", 0.9658, 0.8211, 0.8716], ["O", 0.3835, 0.2719, 0.9535], ["O", 0.9177, 0.3868, 0.7754], ["O", 0.4777, 0.8988, 0.7265], ["Al", 0.1632, 0.5379, 0.5044], ["O", 0.7698, 0.5216, 0.645], ["O", 0.0592, 0.7994, 0.9245], ["O", 0.0011, 0.9942, 0.6045], ["O", 0.0701, 0.4513, 0.7278], ["O", 0.1152, 0.4829, 0.8812], ["O", 0.6061, 0.2488, 0.5875], ["O", 0.3508, 0.9119, 0.472], ["O", 0.3155, 0.3405, 0.8732], ["Sn", 0.653, 0.5759, 0.5222], ["Sn", 0.3709, 0.4847, 0.5365], ["O", 0.9026, 0.9462, 0.4798], ["Sn", 0.5142, 0.3876, 0.6115], ["O", 0.6607, 0.4467, 0.7537], ["O", 0.7079, 0.9813, 0.772], ["O", 0.5987, 0.1612, 0.9689], ["Sn", 0.1229, 0.3213, 0.871], ["O", 0.5561, 0.7161, 0.5502], ["Al", 0.2479, 0.8291, 0.6594], ["O", 0.4199, 0.5352, 0.5951], ["O", 0.1742, 0.7752, 0.6147], ["O", 0.7975, 0.3138, 0.9638], ["O", 0.3259, 0.1593, 0.5097], ["O", 0.7784, 0.3779, 0.8924], ["O", 0.1262, 0.7189, 0.8548], ["O", 0.7857, 0.152, 0.91], ["Sn", 0.6584, 0.274, 0.9257], ["O", 0.6869, 0.2549, 0.8099], ["O", 0.4057, 0.1063, 0.8839], ["O", 0.8185, 0.3232, 0.5984], ["O", 0.2361, 0.1401, 0.6432], ["O", 0.2974, 0.6205, 0.512], ["O", 0.3526, 0.9318, 0.6463], ["O", 0.0218, 0.2921, 0.937], ["O", 0.1796, 0.1414, 0.9781], ["Al", 0.3189, 0.0482, 0.614], ["O", 0.7938, 0.1136, 0.6348], ["O", 0.8283, 0.8832, 0.8949], ["O", 0.6309, 0.5045, 0.5846], ["O", 0.9529, 0.2792, 0.8626], ["O", 0.3626, 0.6494, 0.818], ["Al", 0.2225, 0.6949, 0.8138], ["O", 0.7801, 0.5976, 0.7138], ["O", 0.7727, 0.5869, 0.9432], ["O", 0.5878, 0.9199, 0.5986], ["O", 0.5956, 0.254, 0.5068], ["O", 0.0855, 0.6098, 0.9712], ["O", 0.5403, 0.3081, 0.8778], ["Sn", 0.628, 0.0852, 0.6113], ["Sn", 0.9668, 0.3071, 0.7186], ["Sn", 0.1049, 0.1059, 0.6743], ["O", 0.3384, 0.5207, 0.7237], ["O", 0.0029, 0.4931, 0.4936], ["O", 0.5003, 0.6636, 0.7422], ["Al", 0.6664, 0.0872, 0.8122], ["O", 0.7259, 0.0909, 0.5578], ["O", 0.6414, 0.0151, 0.862], ["Sn", 0.0643, 0.6306, 0.6119], ["Al", 0.5817, 0.8738, 0.5467], ["O", 0.8123, 0.3296, 0.6901], ["Sn", 0.4275, 0.5378, 0.776], ["O", 0.6359, 0.6266, 0.4637], ["O", 0.8247, 0.2004, 0.4982], ["Sn", 0.4777, 0.9615, 0.8556], ["O", 0.2692, 0.143, 0.8042], ["O", 0.4767, 0.5794, 0.8932], ["O", 0.5387, 0.5538, 0.6673], ["O", 0.1204, 0.3367, 0.8059], ["O", 0.6865, 0.6905, 0.8797], ["O", 0.0914, 0.9493, 0.8671], ["Sn", 0.8856, 0.0063, 0.7719], ["O", 0.3484, 0.5273, 0.9532], ["O", 0.1316, 0.9119, 0.6786], ["O", 0.9177, 0.545, 0.5879], ["O", 0.826, 0.0888, 0.8242], ["O", 0.7571, 0.4824, 0.8255], ["Sn", 0.79, 0.7075, 0.6632], ["O", 0.578, 0.7096, 0.9672], ["O", 0.8922, 0.1788, 0.7563], ["O", 0.2893, 0.7085, 0.6896], ["O", 0.1142, 0.5734, 0.555], ["Sn", 0.7286, 0.7658, 0.939], ["Al", 0.7897, 0.4727, 0.5947], ["Sn", 0.9479, 0.6102, 0.5334], ["O", 0.2362, 0.9965, 0.5714], ["O", 0.3088, 0.912, 0.8497], ["Sn", 0.6063, 0.8267, 0.755], ["O", 0.0737, 0.7136, 0.7191], ["O", 0.5835, 0.3352, 0.6624], ["O", 0.5743, 0.4067, 0.9502], ["Al", 0.8505, 0.2512, 0.6442], ["O", 0.5082, 0.0972, 0.8119], ["O", 0.5786, 0.0564, 0.667], ["O", 0.9864, 0.7509, 0.5687]]}, "definitions": "The barrier for holes is the channel's valence edge less the insulator's, and that for electrons is the insulator's conduction edge less the channel's. By our own rule, the glass's valence edge passes over one filled level for every 20 anions, which in oxides usually puts it 0.2 to 0.7 eV under the highest, and with nitrogen can put it further. Its conduction edge passes over up to as many empty levels that are spread over fewer than ten atoms.", "notes_on_the_results": {"why_null": "Most of this design's stacks have no gap, so charge can cross their interfaces and pin the line-up. The mean barriers are left null, as are those of each stack with no gap."}, "run_times": ["r²SCAN and HSE06 on the channel's crystal in our DFT code (8 atoms): 279 s on 16 vCPUs (AMD EPYC).", "melt, quench and vibrations of the glass with PET-MAD, 6 runs (114 atoms): 1,437 to 2,734 s each on 4 vCPUs (AMD EPYC, Intel Xeon).", "r²SCAN relaxation of the glass in our DFT code, 6 runs (114 atoms): 235 to 470 s each on 16 vCPUs (AMD EPYC, Intel Xeon).", "levels of the glass in our DFT code, once with HSE06 and twice with dielectric-dependent PBE0, 6 runs (114 atoms): 297 to 503 s each on 16 vCPUs (AMD EPYC, Intel Xeon).", "melt and quench of the insulator on the channel with PET-MAD, 10 runs (254 atoms): 632 to 1,002 s each on 16 vCPUs (Intel Xeon).", "r²SCAN relaxation of the stack in our DFT code, 10 runs (254 atoms): 338 to 625 s each on 16 vCPUs (AMD EPYC, Intel Xeon)."]}